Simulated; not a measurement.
{"subject": "A step of wet etching: the Si–O bond of SiF₃–OPO(OH)₂, attacked in water by HF, with 3 further water molecules", "context": "The cluster is a free molecule that stands for one site of phosphosilicate glass, with no lattice to hold it. The etchant is met in dilute HF. Clusters and etchants are crossed systematically, so this needn't be a workable etch, and one step's rate isn't a film's etch rate.", "cluster_smiles": "O=P(O)(O)[O:2][Si:1](F)(F)F", "etchant_smiles": "[FH:3]", "numbered_atoms": "1 is the centre, 2 leaves it, and 3 or an atom like it attacks. Protons on N, O, S and halogens are free to move, so the names are of the starting forms.", "total_charge": 0, "method": {"search": "A learned potential (OrbMol-v2), with a correction for the solvent that we fitted to DFT, searched at random for the complexes, intermediates and saddles, with protons passing directly or by way of the other molecules. It kept only paths on which the named etchant breaks the named bond, though a water may bind the centre too, and which leave the cluster's other bonds whole. So an attack by another of the molecules, on another bond or on a capping group may be faster. Most of that search ran on a quicker network that we taught to copy the potential, which then refined the lowest. All structures are closed shells, so no path by way of radicals, or of the solid's own electrons and holes, was searched.", "structures_and_vibrations": "B3LYP-D4 in PySCF, in a C-PCM continuum of water with SMD's radii (but at least 2 Å for metals), then converged the lowest candidates, followed each saddle downhill to both its ends by relaxations in short steps, and gave the vibrations, by differences of its forces. Its basis is def2-SVP on H to F, and def2-TZVP on heavier atoms without the main groups' f functions, with diffuse functions on N, chalcogens and halogens. Every structure, vibration and energy here is from DFT or beyond. ", "energies": "Final energies are single points by PySCF, in the def2-TZVPD basis with density fitting, in SMD's continuum of water at 25 °C, with SMD18's radii for Br and I and at least 2 Å for each metal. Elements past Kr have def2's scalar-relativistic core potentials, and there is no other relativity, no spin–orbit coupling and no counterpoise correction. The second continuum is C-PCM, with 1.2 times the van der Waals radii (1.32 Å for H, and at least 2.4 Å for metals) and no surface tensions. The values in a vacuum are on the same structures. There most ions with two or more negative charges don't bind their last electrons, which only the basis holds in. CCSD(T) is a composite estimate of its basis limit in a vacuum, with ωB97M-V's solvation energy added: Hartree–Fock in quadruple zeta, MP2's correlation extrapolated from triple and quadruple zeta (both by PySCF), and Psi4's DLPNO-CCSD(T) less its local MP2 in triple zeta, with its normal cut-offs, but for a tight one on pairs and looser ones on triples. The bases are jun-cc-pV(n+d)Z for H, B to F and Al to Cl, cc-pwCVnZ for the d block, and aug-cc-pwCVnZ less its highest diffuse shell for the heavier p block, with core potentials from Cu on. The d block's outer cores and the heavier p block's d shells are correlated, and other cores are frozen. On 14 small reactions of ours, the local approximation was 0.014 eV (0.6% of their mean size) from canonical CCSD(T) on average, and at most 0.04 eV (3%), and bound every complex a little too weakly.", "charges_and_bond_orders": "Charges, Wiberg's bond orders (both in intrinsic atomic orbitals) and frontier levels are ωB97M-V's in SMD. Atoms are numbered by their lines in that point's own structure, and angles are in degrees.", "free_energies": "A free energy adds to each method's energy the zero-point and thermal terms of a rigid rotor and harmonic oscillator, with Grimme's free-rotor entropy for soft modes, at 1 mol/L. Each state is the lowest arrangement that was found for it, with no symmetry number or entropy of conformers, so values are for one bond. Changes of conformer and of hydrogen bonds, the moves of protons away from an intermediate's centre or within the reactants' and products' complexes, and a metal's uptake of water are all taken to be fast.", "barriers_and_rates": "The barrier is the largest rise in free energy along the path, from the separate reactants, their complex, or any intermediate that is reached before that rise's top. B3LYP-D4, with estimated thermal terms, judges which minima off the path are so reached. But where such a minimum seemed deep enough to raise the barrier, and its way in lay within about 30 kJ/mol of that top, ωB97M-V at 25 °C settles it for all methods. Every method's barrier is along the path that is lowest by ωB97M-V, which needn't be its own lowest. Rates are Eyring's, with no tunnelling or recrossing. The continuum is that of pure water at 25 °C at every temperature, which is a rough stand-in for a hot or concentrated bath, and its own entropy is counted in the energy. Bringing molecules together costs a gas's entropy here, so a barrier from the separate reactants probably grows too fast with temperature, by roughly 15 kJ/mol in 100 K, and these rates give no reliable activation energy."}, "known_errors": "These calculations missed their check against measurements, in every method. On 31 measured rates of molecules in water, ωB97M-V's barriers are 13 kJ/mol (17%) off on average, which is over a hundredfold in rate. It orders 49 of 53 clearly different pairs of molecules' rates rightly, but its differences are about as far off as the measured ones are large. Against 19 etch rates of Si, Ge and their compounds, each taken as one site's barrier, it's 27 kJ/mol (30%) off, and orders only 16 of 21 clear pairs rightly, so it doesn't predict selectivities. Its 22 activation energies are 30 kJ/mol (51%) too low on average. No molecule tested an oxidation, fluoride's attack on Si, or any bond of Si or Ge but Si–O, and nothing tested HfO₂, ZrO₂, a low-k film or any III–V compound but AlN. For Si–O bonds, ωB97M-V's barriers are 13 kJ/mol (19%) too high on average for four methylsiloxanes with H₃O⁺ and OH⁻, but 30 (30%) too low against six etch rates of silica. In our own tests, three new searches in place of the one, with an earlier and less thorough way of following them up, moved 102 barriers by 4 kJ/mol (6%) on average, 13 of them by over 10, and by at most 26. Converging and vibrating the structures again in a triple-zeta basis on every atom moved 21 smaller cases' barriers by 1.2 kJ/mol (1.4%) on average, and by at most 4. The forces leave out the grid's response. Adding it, on a finer grid, moved 34 structures' free energies by 0.3 kJ/mol on average (0.4% of a typical barrier), and by at most 3.", "separate_reactants": {"about": "The zero of every level is the cluster alone at 1 mol/L, and the etchant together with its waters at 1 mol/L, each in the continuum.", "cluster": {"centre": "Si6", "centre's_charge": 2.18, "centre's_neighbours": [{"atoms": "Si6–O5", "group": "O(P), which leaves", "length_ang": 1.604, "bond_order": 0.73, "charge": -0.98, "hydrogen_bonds_accepted": 0}, {"atoms": "Si6–F7", "group": "F", "length_ang": 1.577, "bond_order": 0.68, "charge": -0.56, "hydrogen_bonds_accepted": 0, "angle_from_the_leaving_atom": 111}, {"atoms": "Si6–F8", "group": "F", "length_ang": 1.576, "bond_order": 0.68, "charge": -0.56, "hydrogen_bonds_accepted": 0, "angle_from_the_leaving_atom": 109}, {"atoms": "Si6–F9", "group": "F", "length_ang": 1.578, "bond_order": 0.68, "charge": -0.56, "hydrogen_bonds_accepted": 0, "angle_from_the_leaving_atom": 112}], "highest_filled_eV": -11.696, "lowest_empty_eV": 0.515, "imaginary_modes_counted_as_real_per_cm": ["30i"]}, "etchant_with_its_waters": {"molecules": "HF + 3 H₂O", "highest_filled_eV": -11.694}}, "mechanism": "associative: the centre takes a new group, and the bond breaks afterwards", "lowest_path_found": [{"point": "the reactants' complex", "molecules": "SiH₂PO₄F₃ + HF + 3 H₂O", "free_energy_at_25_C_kJ_per_mol": {"ωB97M-V": -1.4, "PBE0-D3(BJ)": -5.8, "r²SCAN-D4": -9.9, "LC-ωPBE-D3(BJ)": -0.3, "ωB97M-V in C-PCM": 6.9}, "energy_without_thermal_terms_by_ωB97M-V_kJ_per_mol": -63.5, "centre": "Si6", "centre's_charge": 2.15, "centre's_neighbours": [{"atoms": "Si6–O5", "group": "O(P), which leaves", "length_ang": 1.597, "bond_order": 0.75, "charge": -0.98, "hydrogen_bonds_accepted": 0}, {"atoms": "Si6–F7", "group": "F", "length_ang": 1.584, "bond_order": 0.67, "charge": -0.56, "hydrogen_bonds_accepted": 0, "angle_from_the_leaving_atom": 111}, {"atoms": "Si6–F8", "group": "F", "length_ang": 1.578, "bond_order": 0.67, "charge": -0.56, "hydrogen_bonds_accepted": 0, "angle_from_the_leaving_atom": 113}, {"atoms": "Si6–F9", "group": "F", "length_ang": 1.576, "bond_order": 0.67, "charge": -0.56, "hydrogen_bonds_accepted": 0, "angle_from_the_leaving_atom": 110}]}, {"point": "saddle 1", "what": "Between the two ends of its descents, Si6–F10 forms and H16 moves from F10 to O11.", "unstable_mode_per_cm": "215i", "that_mode_mostly_changes": ["Si6–F10", "O11–H16", "F10–H16"], "free_energy_at_25_C_kJ_per_mol": {"ωB97M-V": 1.6, "PBE0-D3(BJ)": -1.0, "r²SCAN-D4": -7.9, "LC-ωPBE-D3(BJ)": 2.5, "ωB97M-V in C-PCM": 8.7}, "energy_without_thermal_terms_by_ωB97M-V_kJ_per_mol": -55.9, "centre": "Si6", "centre's_charge": 2.11, "centre's_neighbours": [{"atoms": "Si6–O5", "group": "O(P), which leaves", "length_ang": 1.611, "bond_order": 0.71, "charge": -0.98, "hydrogen_bonds_accepted": 0}, {"atoms": "Si6–F7", "group": "F", "length_ang": 1.613, "bond_order": 0.61, "charge": -0.59, "hydrogen_bonds_accepted": 0, "angle_from_the_leaving_atom": 103}, {"atoms": "Si6–F8", "group": "F", "length_ang": 1.583, "bond_order": 0.67, "charge": -0.56, "hydrogen_bonds_accepted": 0, "angle_from_the_leaving_atom": 115}, {"atoms": "Si6–F9", "group": "F", "length_ang": 1.586, "bond_order": 0.66, "charge": -0.56, "hydrogen_bonds_accepted": 0, "angle_from_the_leaving_atom": 118}, {"atoms": "Si6–F10", "group": "FH", "length_ang": 2.306, "bond_order": 0.18, "charge": -0.56, "hydrogen_bonds_accepted": 0, "angle_from_the_leaving_atom": 82}], "other_changing_bonds": [{"atoms": "F10–H16", "length_ang": 1.095, "bond_order": 0.45}, {"atoms": "O11–H16", "length_ang": 1.263, "bond_order": 0.37}], "other_imaginary_modes_counted_as_real_per_cm": ["21i"]}, {"point": "intermediate 1", "what": "an adduct", "molecules": "SiH₂PO₄F₄⁻ + H₃O⁺ + 2 H₂O", "free_energy_at_25_C_kJ_per_mol": {"ωB97M-V": -44.2, "PBE0-D3(BJ)": -45.2, "r²SCAN-D4": -52.1, "LC-ωPBE-D3(BJ)": -45.0, "ωB97M-V in C-PCM": -31.1}, "energy_without_thermal_terms_by_ωB97M-V_kJ_per_mol": -113.0, "centre": "Si6", "centre's_charge": 2.07, "centre's_neighbours": [{"atoms": "Si6–O5", "group": "O(P), which leaves", "length_ang": 1.683, "bond_order": 0.61, "charge": -0.98, "hydrogen_bonds_accepted": 0}, {"atoms": "Si6–F7", "group": "F", "length_ang": 1.687, "bond_order": 0.53, "charge": -0.63, "hydrogen_bonds_accepted": 0, "angle_from_the_leaving_atom": 91}, {"atoms": "Si6–F8", "group": "F", "length_ang": 1.624, "bond_order": 0.61, "charge": -0.59, "hydrogen_bonds_accepted": 0, "angle_from_the_leaving_atom": 120}, {"atoms": "Si6–F9", "group": "F", "length_ang": 1.622, "bond_order": 0.62, "charge": -0.59, "hydrogen_bonds_accepted": 0, "angle_from_the_leaving_atom": 120}, {"atoms": "Si6–F10", "group": "F", "length_ang": 1.695, "bond_order": 0.51, "charge": -0.61, "hydrogen_bonds_accepted": 1, "angle_from_the_leaving_atom": 88}]}, {"point": "saddle 2", "what": "Between the two ends of its descents, Si6–O13 forms.", "unstable_mode_per_cm": "67i", "that_mode_mostly_changes": ["Si6–O13"], "free_energy_at_25_C_kJ_per_mol": {"ωB97M-V": -32.4, "PBE0-D3(BJ)": -29.0, "r²SCAN-D4": -38.3, "LC-ωPBE-D3(BJ)": -31.4, "ωB97M-V in C-PCM": -22.9}, "energy_without_thermal_terms_by_ωB97M-V_kJ_per_mol": -97.1, "centre": "Si6", "centre's_charge": 2.05, "centre's_neighbours": [{"atoms": "Si6–O5", "group": "O(P), which leaves", "length_ang": 1.711, "bond_order": 0.59, "charge": -0.97, "hydrogen_bonds_accepted": 0}, {"atoms": "Si6–F7", "group": "F", "length_ang": 1.679, "bond_order": 0.54, "charge": -0.62, "hydrogen_bonds_accepted": 0, "angle_from_the_leaving_atom": 89}, {"atoms": "Si6–F8", "group": "F", "length_ang": 1.637, "bond_order": 0.6, "charge": -0.6, "hydrogen_bonds_accepted": 0, "angle_from_the_leaving_atom": 146}, {"atoms": "Si6–F9", "group": "F", "length_ang": 1.682, "bond_order": 0.52, "charge": -0.6, "hydrogen_bonds_accepted": 1, "angle_from_the_leaving_atom": 86}, {"atoms": "Si6–F10", "group": "F", "length_ang": 1.619, "bond_order": 0.6, "charge": -0.6, "hydrogen_bonds_accepted": 0, "angle_from_the_leaving_atom": 107}, {"atoms": "Si6–O13", "group": "OH₂", "length_ang": 2.968, "bond_order": 0.05, "charge": -0.71, "hydrogen_bonds_accepted": 1, "angle_from_the_leaving_atom": 73}]}, {"point": "intermediate 2", "what": "an adduct", "molecules": "SiH₅PO₅F₄ + 2 H₂O", "free_energy_at_25_C_kJ_per_mol": {"ωB97M-V": -57.6, "PBE0-D3(BJ)": -48.6, "r²SCAN-D4": -59.0, "LC-ωPBE-D3(BJ)": -55.2, "ωB97M-V in C-PCM": -50.0}, "energy_without_thermal_terms_by_ωB97M-V_kJ_per_mol": -131.2, "centre": "Si6", "centre's_charge": 1.99, "centre's_neighbours": [{"atoms": "Si6–O5", "group": "O(P), which leaves", "length_ang": 1.799, "bond_order": 0.47, "charge": -0.96, "hydrogen_bonds_accepted": 0}, {"atoms": "Si6–F7", "group": "F", "length_ang": 1.667, "bond_order": 0.54, "charge": -0.64, "hydrogen_bonds_accepted": 0, "angle_from_the_leaving_atom": 88}, {"atoms": "Si6–F8", "group": "F", "length_ang": 1.706, "bond_order": 0.49, "charge": -0.61, "hydrogen_bonds_accepted": 1, "angle_from_the_leaving_atom": 89}, {"atoms": "Si6–F9", "group": "F", "length_ang": 1.664, "bond_order": 0.55, "charge": -0.63, "hydrogen_bonds_accepted": 0, "angle_from_the_leaving_atom": 173}, {"atoms": "Si6–F10", "group": "F", "length_ang": 1.683, "bond_order": 0.52, "charge": -0.6, "hydrogen_bonds_accepted": 1, "angle_from_the_leaving_atom": 92}, {"atoms": "Si6–O12", "group": "OH₂", "length_ang": 1.905, "bond_order": 0.39, "charge": -0.68, "hydrogen_bonds_accepted": 0, "angle_from_the_leaving_atom": 86}]}, {"point": "saddle 3", "what": "Between the two ends of its descents, H18 moves from O11 to O5.", "unstable_mode_per_cm": "70i", "that_mode_mostly_changes": ["O11–H18", "O5–H18"], "free_energy_at_25_C_kJ_per_mol": {"ωB97M-V": -18.0, "PBE0-D3(BJ)": -9.7, "r²SCAN-D4": -22.6, "LC-ωPBE-D3(BJ)": -16.5, "ωB97M-V in C-PCM": -1.2}, "energy_without_thermal_terms_by_ωB97M-V_kJ_per_mol": -87.9, "centre": "Si6", "centre's_charge": 2.01, "centre's_neighbours": [{"atoms": "Si6–O5", "group": "OH(P), which leaves", "length_ang": 2.007, "bond_order": 0.33, "charge": -0.84, "hydrogen_bonds_accepted": 0}, {"atoms": "Si6–F7", "group": "F", "length_ang": 1.648, "bond_order": 0.57, "charge": -0.62, "hydrogen_bonds_accepted": 0, "angle_from_the_leaving_atom": 176}, {"atoms": "Si6–F8", "group": "F", "length_ang": 1.658, "bond_order": 0.54, "charge": -0.62, "hydrogen_bonds_accepted": 0, "angle_from_the_leaving_atom": 84}, {"atoms": "Si6–F9", "group": "F", "length_ang": 1.651, "bond_order": 0.57, "charge": -0.62, "hydrogen_bonds_accepted": 0, "angle_from_the_leaving_atom": 88}, {"atoms": "Si6–F10", "group": "F", "length_ang": 1.676, "bond_order": 0.52, "charge": -0.61, "hydrogen_bonds_accepted": 1, "angle_from_the_leaving_atom": 86}, {"atoms": "Si6–O13", "group": "OH₂", "length_ang": 1.862, "bond_order": 0.42, "charge": -0.68, "hydrogen_bonds_accepted": 0, "angle_from_the_leaving_atom": 85}], "other_changing_bonds": [{"atoms": "O5–H18", "length_ang": 1.117, "bond_order": 0.51}, {"atoms": "O11–H18", "length_ang": 1.325, "bond_order": 0.31}]}, {"point": "intermediate 3", "what": "an adduct", "molecules": "SiH₅PO₅F₄ + 2 H₂O", "free_energy_at_25_C_kJ_per_mol": {"ωB97M-V": -26.9, "PBE0-D3(BJ)": -18.3, "r²SCAN-D4": -31.4, "LC-ωPBE-D3(BJ)": -25.1, "ωB97M-V in C-PCM": -9.8}, "energy_without_thermal_terms_by_ωB97M-V_kJ_per_mol": -89.3, "centre": "Si6", "centre's_charge": 2.01, "centre's_neighbours": [{"atoms": "Si6–O5", "group": "OH(P), which leaves", "length_ang": 2.011, "bond_order": 0.33, "charge": -0.84, "hydrogen_bonds_accepted": 0}, {"atoms": "Si6–F7", "group": "F", "length_ang": 1.675, "bond_order": 0.52, "charge": -0.61, "hydrogen_bonds_accepted": 1, "angle_from_the_leaving_atom": 86}, {"atoms": "Si6–F8", "group": "F", "length_ang": 1.652, "bond_order": 0.56, "charge": -0.62, "hydrogen_bonds_accepted": 0, "angle_from_the_leaving_atom": 87}, {"atoms": "Si6–F9", "group": "F", "length_ang": 1.648, "bond_order": 0.57, "charge": -0.62, "hydrogen_bonds_accepted": 0, "angle_from_the_leaving_atom": 177}, {"atoms": "Si6–F10", "group": "F", "length_ang": 1.658, "bond_order": 0.54, "charge": -0.62, "hydrogen_bonds_accepted": 0, "angle_from_the_leaving_atom": 84}, {"atoms": "Si6–O13", "group": "OH₂", "length_ang": 1.86, "bond_order": 0.42, "charge": -0.69, "hydrogen_bonds_accepted": 0, "angle_from_the_leaving_atom": 86}], "imaginary_modes_counted_as_real_per_cm": ["74i", "40i"]}, {"point": "saddle 4", "what": "Between the two ends of its descents, Si6–O5 breaks and H17 moves from O13 to O1.", "unstable_mode_per_cm": "67i", "that_mode_mostly_changes": ["O1–H17", "O5–Si6", "O13–H17"], "free_energy_at_25_C_kJ_per_mol": {"ωB97M-V": -25.7, "PBE0-D3(BJ)": -24.5, "r²SCAN-D4": -35.7, "LC-ωPBE-D3(BJ)": -26.4, "ωB97M-V in C-PCM": -18.4}, "energy_without_thermal_terms_by_ωB97M-V_kJ_per_mol": -83.6, "centre": "Si6", "centre's_charge": 2.07, "centre's_neighbours": [{"atoms": "Si6–O5", "group": "OH(P), which leaves", "length_ang": 2.947, "bond_order": 0.05, "charge": -0.86, "hydrogen_bonds_accepted": 0}, {"atoms": "Si6–F7", "group": "F", "length_ang": 1.667, "bond_order": 0.54, "charge": -0.6, "hydrogen_bonds_accepted": 1, "angle_from_the_leaving_atom": 78}, {"atoms": "Si6–F8", "group": "F", "length_ang": 1.655, "bond_order": 0.56, "charge": -0.62, "hydrogen_bonds_accepted": 0, "angle_from_the_leaving_atom": 87}, {"atoms": "Si6–F9", "group": "F", "length_ang": 1.634, "bond_order": 0.6, "charge": -0.6, "hydrogen_bonds_accepted": 0, "angle_from_the_leaving_atom": 75}, {"atoms": "Si6–F10", "group": "F", "length_ang": 1.613, "bond_order": 0.61, "charge": -0.59, "hydrogen_bonds_accepted": 0, "angle_from_the_leaving_atom": 175}, {"atoms": "Si6–O13", "group": "OH₂", "length_ang": 1.771, "bond_order": 0.52, "charge": -0.72, "hydrogen_bonds_accepted": 0, "angle_from_the_leaving_atom": 73}], "other_changing_bonds": [{"atoms": "O1–H17", "length_ang": 1.34, "bond_order": 0.3}, {"atoms": "O13–H17", "length_ang": 1.103, "bond_order": 0.52}], "other_imaginary_modes_counted_as_real_per_cm": ["16i"]}, {"point": "the products' complex", "molecules": "SiHOF₄⁻ + H₄PO₄⁺ + 2 H₂O", "free_energy_at_25_C_kJ_per_mol": {"ωB97M-V": -41.8, "PBE0-D3(BJ)": -43.6, "r²SCAN-D4": -51.3, "LC-ωPBE-D3(BJ)": -44.8, "ωB97M-V in C-PCM": -34.5}, "energy_without_thermal_terms_by_ωB97M-V_kJ_per_mol": -97.1, "centre": "Si6", "centre's_charge": 2.06, "centre's_neighbours": [{"atoms": "Si6–O5", "group": "OH(P), which leaves", "length_ang": 3.893, "bond_order": 0, "charge": -0.88, "hydrogen_bonds_accepted": 0}, {"atoms": "Si6–F7", "group": "F", "length_ang": 1.704, "bond_order": 0.49, "charge": -0.61, "hydrogen_bonds_accepted": 1}, {"atoms": "Si6–F8", "group": "F", "length_ang": 1.681, "bond_order": 0.54, "charge": -0.64, "hydrogen_bonds_accepted": 0}, {"atoms": "Si6–F9", "group": "F", "length_ang": 1.631, "bond_order": 0.6, "charge": -0.6, "hydrogen_bonds_accepted": 0}, {"atoms": "Si6–F10", "group": "F", "length_ang": 1.628, "bond_order": 0.6, "charge": -0.6, "hydrogen_bonds_accepted": 0}, {"atoms": "Si6–O13", "group": "OH", "length_ang": 1.678, "bond_order": 0.66, "charge": -0.85, "hydrogen_bonds_accepted": 1}]}], "barrier": {"at_25_C_kJ_per_mol": {"ωB97M-V": 39.5, "PBE0-D3(BJ)": 38.9, "r²SCAN-D4": 36.4, "LC-ωPBE-D3(BJ)": 38.7, "ωB97M-V in C-PCM": 48.8}, "range_over_the_methods_kJ_per_mol": 12.4, "that_range_as_percent_of_ωB97M-V's_barrier": 31, "by_ωB97M-V_it_runs": "from intermediate 2 to saddle 3", "its_parts_by_ωB97M-V_kJ_per_mol": {"energy_in_a_vacuum": 122.9, "the_continuum": -79.6, "zero_point_energy": -4.4, "thermal_enthalpy": -0.9, "minus_T_times_entropy": 1.6}, "the_same_rise_by_the_structures'_B3LYP-D4_kJ_per_mol": 36.0}, "rates": [{"celsius": 25, "barrier_by_ωB97M-V_kJ_per_mol": 39.5, "log10_of_the_rate_per_second_with_1_mol_per_L_of_etchant": {"ωB97M-V": 5.9, "PBE0-D3(BJ)": 6.0, "r²SCAN-D4": 6.4, "LC-ωPBE-D3(BJ)": 6.0, "ωB97M-V in C-PCM": 4.2}}, {"celsius": 80, "barrier_by_ωB97M-V_kJ_per_mol": 39.9, "log10_of_the_rate_per_second_with_1_mol_per_L_of_etchant": {"ωB97M-V": 7.0, "PBE0-D3(BJ)": 7.1, "r²SCAN-D4": 7.4, "LC-ωPBE-D3(BJ)": 7.1, "ωB97M-V in C-PCM": 5.6}}], "another_path": {"mechanism": "associative: the centre takes a new group, and the bond breaks afterwards", "points": ["the reactants' complex", {"point": "held point 1", "what": "No lower saddle was found for this part, in which Si6–O13 forms. In its place this is the structure relaxed with Si6–O13 held apart, from which DFT falls to the bonded side when it's let go.", "force_left_on_that_bond_eV_per_ang": 0.04, "free_energy_at_25_C_kJ_per_mol": {"ωB97M-V": 3.0, "PBE0-D3(BJ)": -0.1, "r²SCAN-D4": -1.0, "LC-ωPBE-D3(BJ)": 2.0, "ωB97M-V in C-PCM": 7.7}, "energy_without_thermal_terms_by_ωB97M-V_kJ_per_mol": -49.9, "centre": "Si6", "centre's_charge": 2.15, "centre's_neighbours": [{"atoms": "Si6–O5", "group": "O(P), which leaves", "length_ang": 1.596, "bond_order": 0.74, "charge": -0.98, "hydrogen_bonds_accepted": 0}, {"atoms": "Si6–F7", "group": "F", "length_ang": 1.582, "bond_order": 0.67, "charge": -0.56, "hydrogen_bonds_accepted": 0, "angle_from_the_leaving_atom": 110}, {"atoms": "Si6–F8", "group": "F", "length_ang": 1.577, "bond_order": 0.67, "charge": -0.56, "hydrogen_bonds_accepted": 0, "angle_from_the_leaving_atom": 113}, {"atoms": "Si6–F9", "group": "F", "length_ang": 1.576, "bond_order": 0.68, "charge": -0.56, "hydrogen_bonds_accepted": 0, "angle_from_the_leaving_atom": 110}, {"atoms": "Si6–O13", "group": "OH₂", "length_ang": 3.369, "bond_order": 0, "charge": -0.83, "hydrogen_bonds_accepted": 0, "angle_from_the_leaving_atom": 74}]}, {"point": "intermediate 4", "what": "an adduct", "molecules": "SiH₄PO₅F₃ + HF + 2 H₂O", "free_energy_at_25_C_kJ_per_mol": {"ωB97M-V": -14.5, "PBE0-D3(BJ)": -16.5, "r²SCAN-D4": -18.9, "LC-ωPBE-D3(BJ)": -17.7, "ωB97M-V in C-PCM": -7.5}, "energy_without_thermal_terms_by_ωB97M-V_kJ_per_mol": -77.1, "centre": "Si6", "centre's_charge": 2.06, "centre's_neighbours": [{"atoms": "Si6–O5", "group": "O(P), which leaves", "length_ang": 1.654, "bond_order": 0.65, "charge": -0.98, "hydrogen_bonds_accepted": 0}, {"atoms": "Si6–F7", "group": "F", "length_ang": 1.649, "bond_order": 0.57, "charge": -0.62, "hydrogen_bonds_accepted": 0, "angle_from_the_leaving_atom": 94}, {"atoms": "Si6–F8", "group": "F", "length_ang": 1.617, "bond_order": 0.62, "charge": -0.59, "hydrogen_bonds_accepted": 0, "angle_from_the_leaving_atom": 117}, {"atoms": "Si6–F9", "group": "F", "length_ang": 1.616, "bond_order": 0.62, "charge": -0.59, "hydrogen_bonds_accepted": 0, "angle_from_the_leaving_atom": 117}, {"atoms": "Si6–O13", "group": "OH₂", "length_ang": 1.88, "bond_order": 0.42, "charge": -0.7, "hydrogen_bonds_accepted": 0, "angle_from_the_leaving_atom": 93}]}, {"point": "saddle 5", "what": "Between the two ends of its descents, Si6–F10 forms and H14 moves from F10 to O3.", "unstable_mode_per_cm": "35i", "that_mode_mostly_changes": ["Si6–F10"], "free_energy_at_25_C_kJ_per_mol": {"ωB97M-V": -1.0, "PBE0-D3(BJ)": 4.1, "r²SCAN-D4": -4.1, "LC-ωPBE-D3(BJ)": -0.7, "ωB97M-V in C-PCM": 5.2}, "energy_without_thermal_terms_by_ωB97M-V_kJ_per_mol": -65.4, "centre": "Si6", "centre's_charge": 2.02, "centre's_neighbours": [{"atoms": "Si6–O5", "group": "O(P), which leaves", "length_ang": 1.73, "bond_order": 0.56, "charge": -0.97, "hydrogen_bonds_accepted": 0}, {"atoms": "Si6–F7", "group": "F", "length_ang": 1.623, "bond_order": 0.59, "charge": -0.61, "hydrogen_bonds_accepted": 0, "angle_from_the_leaving_atom": 97}, {"atoms": "Si6–F8", "group": "F", "length_ang": 1.646, "bond_order": 0.57, "charge": -0.61, "hydrogen_bonds_accepted": 0, "angle_from_the_leaving_atom": 163}, {"atoms": "Si6–F9", "group": "F", "length_ang": 1.646, "bond_order": 0.58, "charge": -0.61, "hydrogen_bonds_accepted": 0, "angle_from_the_leaving_atom": 91}, {"atoms": "Si6–F10", "group": "FH", "length_ang": 2.468, "bond_order": 0.12, "charge": -0.53, "hydrogen_bonds_accepted": 0, "angle_from_the_leaving_atom": 84}, {"atoms": "Si6–O13", "group": "OH₂", "length_ang": 1.772, "bond_order": 0.51, "charge": -0.71, "hydrogen_bonds_accepted": 0, "angle_from_the_leaving_atom": 86}], "other_changing_bonds": [{"atoms": "O3–H14", "length_ang": 1.402, "bond_order": 0.26}, {"atoms": "F10–H14", "length_ang": 1.016, "bond_order": 0.55}], "other_imaginary_modes_counted_as_real_per_cm": ["114i"]}, "intermediate 2", "saddle 3", "intermediate 3", "saddle 4", "the products' complex"], "barrier_at_25_C_kJ_per_mol": {"ωB97M-V": 39.5, "PBE0-D3(BJ)": 38.9, "r²SCAN-D4": 36.4, "LC-ωPBE-D3(BJ)": 38.7, "ωB97M-V in C-PCM": 48.8}}, "other_minima": [{"point": "intermediate 5", "what": "an adduct", "molecules": "SiH₃PO₅F₃⁻ + HF + H₃O⁺ + H₂O", "free_energy_at_25_C_kJ_per_mol": {"ωB97M-V": -25.0, "PBE0-D3(BJ)": -28.5, "r²SCAN-D4": -31.9, "LC-ωPBE-D3(BJ)": -29.1, "ωB97M-V in C-PCM": -13.4}, "energy_without_thermal_terms_by_ωB97M-V_kJ_per_mol": -90.6, "centre": "Si6", "centre's_charge": 2.04, "centre's_neighbours": [{"atoms": "Si6–O5", "group": "O(P), which leaves", "length_ang": 1.775, "bond_order": 0.5, "charge": -0.98, "hydrogen_bonds_accepted": 0}, {"atoms": "Si6–F7", "group": "F", "length_ang": 1.682, "bond_order": 0.54, "charge": -0.64, "hydrogen_bonds_accepted": 0, "angle_from_the_leaving_atom": 179}, {"atoms": "Si6–F8", "group": "F", "length_ang": 1.626, "bond_order": 0.6, "charge": -0.6, "hydrogen_bonds_accepted": 0, "angle_from_the_leaving_atom": 89}, {"atoms": "Si6–F9", "group": "F", "length_ang": 1.631, "bond_order": 0.6, "charge": -0.6, "hydrogen_bonds_accepted": 0, "angle_from_the_leaving_atom": 90}, {"atoms": "Si6–O11", "group": "OH", "length_ang": 1.673, "bond_order": 0.67, "charge": -0.85, "hydrogen_bonds_accepted": 1, "angle_from_the_leaving_atom": 88}]}], "ways_into_side_wells": [{"from": "intermediate 2", "to": "intermediate 5", "point": "saddle 6", "what": "Between the two ends of its descents, Si6–F10 breaks, H17 moves from O11 to F10 and H22 moves from O13 to O12.", "unstable_mode_per_cm": "49i", "that_mode_mostly_changes": ["Si6–F10"], "free_energy_at_25_C_kJ_per_mol": {"ωB97M-V": 16.2, "PBE0-D3(BJ)": 19.9, "r²SCAN-D4": 11.5, "LC-ωPBE-D3(BJ)": 17.0, "ωB97M-V in C-PCM": 29.3}, "energy_without_thermal_terms_by_ωB97M-V_kJ_per_mol": -52.0, "centre": "Si6", "centre's_charge": 2.01, "centre's_neighbours": [{"atoms": "Si6–O5", "group": "O(P), which leaves", "length_ang": 1.757, "bond_order": 0.53, "charge": -0.97, "hydrogen_bonds_accepted": 0}, {"atoms": "Si6–F7", "group": "F", "length_ang": 1.671, "bond_order": 0.54, "charge": -0.59, "hydrogen_bonds_accepted": 1, "angle_from_the_leaving_atom": 88}, {"atoms": "Si6–F8", "group": "F", "length_ang": 1.643, "bond_order": 0.58, "charge": -0.61, "hydrogen_bonds_accepted": 0, "angle_from_the_leaving_atom": 87}, {"atoms": "Si6–F9", "group": "F", "length_ang": 1.662, "bond_order": 0.57, "charge": -0.62, "hydrogen_bonds_accepted": 0, "angle_from_the_leaving_atom": 167}, {"atoms": "Si6–F10", "group": "FH", "length_ang": 2.647, "bond_order": 0.09, "charge": -0.54, "hydrogen_bonds_accepted": 0, "angle_from_the_leaving_atom": 82}, {"atoms": "Si6–O13", "group": "OH", "length_ang": 1.68, "bond_order": 0.64, "charge": -0.85, "hydrogen_bonds_accepted": 1, "angle_from_the_leaving_atom": 94}], "other_changing_bonds": [{"atoms": "F10–H17", "length_ang": 1.002, "bond_order": 0.57}, {"atoms": "O11–H17", "length_ang": 1.447, "bond_order": 0.24}, {"atoms": "O12–H22", "length_ang": 1.04, "bond_order": 0.62}, {"atoms": "O13–H22", "length_ang": 1.496, "bond_order": 0.2}]}, {"from": "intermediate 4", "to": "intermediate 5", "point": "saddle 7", "what": "Between the two ends of its descents, H18 moves from O11 to O13.", "unstable_mode_per_cm": "483i", "that_mode_mostly_changes": ["O11–H18", "O13–H18"], "free_energy_at_25_C_kJ_per_mol": {"ωB97M-V": -8.8, "PBE0-D3(BJ)": -13.7, "r²SCAN-D4": -17.9, "LC-ωPBE-D3(BJ)": -13.7, "ωB97M-V in C-PCM": -2.4}, "energy_without_thermal_terms_by_ωB97M-V_kJ_per_mol": -69.9, "centre": "Si6", "centre's_charge": 2.05, "centre's_neighbours": [{"atoms": "Si6–O5", "group": "O(P), which leaves", "length_ang": 1.684, "bond_order": 0.6, "charge": -0.97, "hydrogen_bonds_accepted": 0}, {"atoms": "Si6–F7", "group": "F", "length_ang": 1.626, "bond_order": 0.61, "charge": -0.59, "hydrogen_bonds_accepted": 0, "angle_from_the_leaving_atom": 120}, {"atoms": "Si6–F8", "group": "F", "length_ang": 1.625, "bond_order": 0.61, "charge": -0.59, "hydrogen_bonds_accepted": 0, "angle_from_the_leaving_atom": 122}, {"atoms": "Si6–F9", "group": "F", "length_ang": 1.668, "bond_order": 0.56, "charge": -0.63, "hydrogen_bonds_accepted": 0, "angle_from_the_leaving_atom": 92}, {"atoms": "Si6–O11", "group": "OH", "length_ang": 1.784, "bond_order": 0.51, "charge": -0.78, "hydrogen_bonds_accepted": 1, "angle_from_the_leaving_atom": 86}], "other_changing_bonds": [{"atoms": "O11–H18", "length_ang": 1.21, "bond_order": 0.41}, {"atoms": "O13–H18", "length_ang": 1.205, "bond_order": 0.42}]}], "net_reaction": {"about": "That bond's reaction with the neutral reagent, between separate molecules in the continuum with no explicit water, each at 1 mol/L but for water, which is pure. Against eight measured equilibria, ωB97M-V's net reactions are 28 kJ/mol (109%) too favourable for the four in which HF replaces a borate's OH, and 6 (47%) off on average for the rest. Against the NBS tables (Wagman et al., J. Phys. Chem. Ref. Data 11, Suppl. 2, 1982), ωB97M-V in SMD hydrates a lone HF 14 kJ/mol (43%) too weakly, and a water 4 kJ/mol (16%) too strongly, which by itself makes the side with HF too high.", "smiles": "F + O=P(O)(O)O[Si](F)(F)F >> F[Si](F)(F)F + O=P(O)(O)O", "free_energy_at_25_C_kJ_per_mol": {"ωB97M-V": -36.2, "PBE0-D3(BJ)": -34.7, "r²SCAN-D4": -39.6, "LC-ωPBE-D3(BJ)": -32.5, "CCSD(T)": -36.9, "ωB97M-V in C-PCM": -34.5}, "energy_without_thermal_terms_by_ωB97M-V_kJ_per_mol": -29.7}, "other_saddles_or_held_points": {"about": "These are the structures' own B3LYP-D4 energies, with no thermal terms, above the reactants' complex. None is on the paths above.", "list": [{"between": ["the products' complex", "intermediate 2"], "is_a_saddle": true, "energy_kJ_per_mol": -0.8, "changing_bonds_ang": ["O–H 1.09", "O–Si 2.25", "O–H 1.38"]}]}, "starts_in_the_search": 9045, "doubts": ["Some of these results are doubtful; see the notes after them."], "series": ["SiF₃ bound to a glass's dopant through O, in which what changes is the group that leaves", "SiF₃–OPO(OH)₂ with each etchant"], "structures_ang": {"the separate cluster": ["O -1.404 -1.510 0.203", "P -0.027 -1.081 0.462", "O 0.473 -1.067 1.950", "O 1.030 -1.966 -0.276", "O 0.243 0.414 -0.043", "Si -0.396 1.572 -0.949", "F -1.647 2.230 -0.248", "F 0.688 2.693 -1.175", "F -0.856 1.026 -2.356", "H -0.075 -0.574 2.588", "H 1.971 -1.737 -0.157"], "the reactants' complex": ["O -2.313 0.797 -2.560", "P -1.619 0.392 -1.330", "O -1.886 1.352 -0.131", "O -1.916 -1.080 -0.917", "O -0.016 0.409 -1.502", "Si 1.220 1.311 -1.961", "F 1.015 1.827 -3.444", "F 1.408 2.597 -1.067", "F 2.548 0.461 -1.958", "F 2.007 0.501 0.916", "O 1.698 -1.857 0.556", "O -0.899 -1.777 1.355", "O -0.462 0.859 1.964", "H -1.344 1.196 0.720", "H -1.548 -1.398 -0.021", "H -0.849 -0.916 1.833", "H 1.907 -0.511 0.741", "H 1.734 -2.073 -0.390", "H -1.377 -2.397 1.928", "H 0.756 -2.001 0.829", "H -0.548 1.428 2.745", "H 0.484 0.879 1.695"], "saddle 1": ["O -0.051 1.935 1.223", "P 0.831 0.821 0.603", "O 1.156 1.142 -0.891", "O 2.067 0.578 1.380", "O -0.108 -0.465 0.579", "Si -0.608 -1.787 -0.194", "F -1.360 -1.190 -1.490", "F -1.810 -2.558 0.490", "F 0.485 -2.685 -0.910", "F 0.403 -2.814 1.607", "O 2.497 -1.896 2.179", "O -2.134 2.531 -0.096", "O -0.941 1.557 -2.394", "H 0.379 1.345 -1.508", "H 2.431 -0.938 1.889", "H 1.388 -2.414 1.870", "H 3.207 -2.295 1.651", "H -0.858 2.063 -3.219", "H -1.873 2.223 -0.995", "H -0.928 2.177 0.721", "H -2.903 1.992 0.150", "H -1.272 0.679 -2.647"], "intermediate 1": ["O 1.491 -1.520 1.203", "P 0.074 -1.603 0.751", "O -0.328 -3.118 0.600", "O -0.975 -0.984 1.717", "O -0.086 -0.888 -0.630", "Si -1.324 -0.577 -1.727", "F -2.179 -1.933 -1.202", "F -2.567 0.379 -1.306", "F -1.247 -1.190 -3.227", "F -0.455 0.784 -2.246", "O 0.884 2.066 -0.237", "O -0.975 1.554 1.771", "O 2.758 0.563 0.595", "H -1.185 -3.253 0.150", "H -0.994 0.055 1.763", "H 3.395 0.372 -0.117", "H 0.460 1.691 -1.041", "H 1.126 2.981 -0.453", "H -0.343 1.832 1.066", "H -1.837 1.909 1.501", "H 2.272 -0.328 0.850", "H 2.035 1.206 0.218"], "saddle 2": ["O 0.115 2.149 1.265", "P -0.796 0.980 1.125", "O -2.277 1.533 1.100", "O -0.685 -0.031 2.311", "O -0.520 0.181 -0.178", "Si -1.268 -1.014 -1.148", "F -2.634 -0.924 -0.176", "F -1.556 -2.613 -1.344", "F 0.247 -1.253 -1.838", "F -1.912 -0.249 -2.422", "O 2.354 0.503 -1.772", "O 2.266 2.303 -0.032", "O -0.289 -2.356 1.312", "H -2.943 0.845 0.906", "H -0.517 -0.995 2.025", "H 1.574 -0.095 -1.766", "H 3.012 2.157 0.577", "H 2.382 0.885 -2.665", "H 2.283 1.538 -0.761", "H 1.385 2.234 0.517", "H -0.844 -3.093 1.614", "H 0.624 -2.684 1.351"], "intermediate 2": ["O 1.422 -1.443 0.835", "P 0.323 -0.464 1.380", "O 0.892 0.373 2.541", "O -0.816 -1.302 2.013", "O -0.194 0.398 0.246", "Si 0.131 0.861 -1.462", "F -1.168 1.901 -1.366", "F 1.365 -0.316 -1.508", "F 0.318 1.144 -3.091", "F 1.228 2.046 -0.988", "O 2.114 2.388 1.627", "O -1.067 -0.541 -1.938", "O -2.316 -1.981 -0.020", "H 1.874 2.364 0.675", "H -1.455 -1.668 1.316", "H -1.703 -0.329 -2.642", "H 3.081 2.307 1.651", "H 1.650 -1.240 -0.108", "H 1.449 1.205 2.230", "H -1.560 -1.041 -1.225", "H -2.318 -2.924 -0.254", "H -3.252 -1.738 0.087"], "saddle 3": ["O 1.703 1.194 -2.539", "P 0.819 1.273 -1.368", "O -0.402 2.234 -1.629", "O 1.591 1.759 -0.094", "O 0.154 -0.127 -0.965", "Si -1.670 -0.666 -0.324", "F -3.123 -1.145 0.292", "F -1.160 -2.199 -0.694", "F -2.220 -0.355 -1.850", "F -1.850 0.930 0.155", "O 1.693 -2.023 -1.000", "O 0.499 1.157 2.240", "O -0.843 -0.900 1.327", "H -1.128 2.142 -0.974", "H 1.170 1.581 0.801", "H 2.296 -1.990 -0.237", "H 1.167 -2.833 -0.884", "H 0.865 -0.988 -0.976", "H 1.161 0.954 2.923", "H -0.068 1.849 2.621", "H -0.326 -0.130 1.727", "H -0.327 -1.716 1.449"], "intermediate 3": ["O 1.283 1.214 2.647", "P 1.081 1.100 1.196", "O 0.182 2.257 0.645", "O 2.452 1.105 0.419", "O 0.369 -0.268 0.764", "Si 0.537 -1.469 -0.840", "F 1.270 -0.163 -1.589", "F 1.959 -2.005 -0.193", "F 0.588 -2.430 -2.178", "F -0.396 -2.506 0.056", "O -1.068 1.905 -1.652", "O -1.229 -1.121 2.407", "O -1.059 -0.699 -1.405", "H -0.257 2.144 -0.253", "H 2.379 0.825 -0.518", "H -1.942 2.330 -1.673", "H -0.600 2.221 -2.444", "H -0.347 -0.659 1.519", "H -1.327 -2.080 2.281", "H -0.893 -1.004 3.313", "H -1.876 -0.998 -0.972", "H -1.106 0.302 -1.532"], "saddle 4": ["O 0.192 0.698 -2.204", "P 1.049 0.992 -1.003", "O 0.674 2.254 -0.188", "O 2.534 1.337 -1.403", "O 0.997 -0.271 -0.086", "Si -1.504 -1.817 -0.280", "F -2.067 -0.250 -0.216", "F -0.551 -3.163 -0.425", "F -1.166 -1.745 1.317", "F -2.936 -2.543 -0.439", "O 1.615 -0.077 2.377", "O -1.389 1.983 1.265", "O -1.007 -1.406 -1.930", "H -0.162 2.172 0.422", "H 2.937 0.743 -2.061", "H -1.760 1.148 0.917", "H -0.518 -0.435 -2.114", "H 2.468 0.365 2.521", "H 1.274 -0.170 0.901", "H -1.153 1.796 2.188", "H -0.490 -2.092 -2.390", "H 0.963 0.482 2.831"], "the products' complex": ["O 0.377 0.579 -2.139", "P 1.257 1.083 -0.973", "O 0.636 2.219 -0.160", "O 2.516 1.766 -1.606", "O 1.620 -0.139 -0.110", "Si -1.843 -1.905 -0.328", "F -2.326 -0.272 -0.277", "F -1.357 -3.514 -0.384", "F -1.215 -1.745 1.168", "F -3.407 -2.350 -0.427", "O 1.745 0.008 2.389", "O -1.370 1.750 1.188", "O -0.956 -1.544 -1.706", "H -0.232 2.013 0.454", "H 3.034 1.224 -2.228", "H -1.781 0.970 0.749", "H -0.191 -0.266 -1.972", "H 2.480 0.561 2.703", "H 1.694 -0.040 0.930", "H -1.146 1.462 2.088", "H -0.475 -2.296 -2.087", "H 0.942 0.436 2.730"], "held point 1": ["O 0.615 -0.830 -2.120", "P 0.894 -0.763 -0.664", "O -0.070 -1.558 0.257", "O 2.324 -1.233 -0.322", "O 0.793 0.761 -0.191", "Si 0.375 1.811 0.937", "F 1.568 2.022 1.955", "F -0.872 1.340 1.780", "F 0.072 3.215 0.289", "F -0.611 0.879 -3.381", "O 3.071 -1.071 2.101", "O -2.580 -1.124 -0.035", "O -2.276 1.518 -1.120", "H -3.034 -1.767 -0.605", "H 2.619 -1.178 0.669", "H -1.077 -1.412 0.135", "H 3.071 -0.143 2.390", "H 2.445 -1.517 2.695", "H -0.100 0.188 -2.883", "H -3.065 -1.136 0.807", "H -2.422 0.617 -0.771", "H -1.741 1.381 -1.922"], "intermediate 4": ["O 0.729 -0.623 -2.095", "P 0.942 -0.754 -0.622", "O -0.013 -1.779 0.078", "O 2.376 -1.243 -0.320", "O 0.764 0.614 0.125", "Si -0.178 1.919 0.503", "F 0.934 2.566 1.533", "F -1.258 1.718 1.689", "F -0.095 3.192 -0.490", "F -0.783 0.947 -3.135", "O 3.161 -1.264 2.105", "O -2.562 -1.027 -0.017", "O -1.576 1.352 -0.619", "H -3.119 -1.443 -0.697", "H 2.673 -1.262 0.668", "H -0.996 -1.574 0.039", "H 2.955 -0.414 2.527", "H 2.691 -1.928 2.637", "H -0.131 0.274 -2.746", "H -3.057 -1.107 0.817", "H -2.048 0.497 -0.386", "H -1.408 1.338 -1.595"], "saddle 5": ["O -1.419 1.852 1.638", "P -1.377 1.885 0.075", "O -0.293 2.738 -0.511", "O -2.760 2.501 -0.353", "O -1.281 0.418 -0.388", "Si -0.431 -0.681 -1.419", "F -1.439 -1.941 -1.241", "F 0.737 -1.388 -2.337", "F -1.083 0.037 -2.749", "F 1.123 1.213 -1.711", "O 2.713 -2.451 -0.021", "O 0.118 -0.136 2.431", "O 0.638 -0.971 -0.036", "H 0.611 1.952 -1.239", "H -3.551 2.103 0.053", "H 2.578 -3.295 -0.483", "H -0.840 1.135 2.044", "H 3.459 -2.032 -0.482", "H -0.326 -0.802 2.983", "H 0.921 0.114 2.918", "H 0.435 -0.677 0.900", "H 1.468 -1.574 -0.075"], "intermediate 5": ["O -1.315 0.962 -1.671", "P -0.809 1.466 -0.276", "O 0.530 2.139 -0.320", "O -1.839 2.589 0.138", "O -0.906 0.266 0.672", "Si -0.444 -0.188 2.324", "F -0.008 -0.644 3.883", "F -1.946 -0.770 2.547", "F -0.202 1.380 2.702", "F 2.548 1.105 -1.048", "O 0.758 -1.148 1.667", "O -0.373 -1.423 -2.343", "O 1.661 -1.298 -0.703", "H 1.671 1.575 -0.735", "H -2.763 2.298 0.230", "H 2.085 -0.407 -0.881", "H 1.294 -1.643 2.307", "H 1.272 -1.254 0.252", "H -0.127 -1.518 -3.279", "H -0.983 0.059 -1.959", "H -0.993 -2.150 -2.159", "H 0.888 -1.396 -1.350"], "saddle 6": ["O -0.608 -0.591 -2.392", "P -0.532 -1.006 -0.960", "O -1.883 -1.681 -0.474", "O 0.494 -2.168 -0.684", "O -0.223 0.156 -0.007", "Si 1.095 0.984 0.809", "F 2.002 -0.411 0.660", "F -0.057 1.835 1.613", "F 2.240 1.553 1.870", "F 0.365 -0.584 2.813", "O -1.767 -1.721 2.413", "O 0.560 1.600 -2.854", "O 1.514 1.909 -0.529", "H -2.697 -1.306 -0.855", "H 1.274 -1.861 -0.171", "H -2.506 -1.234 2.811", "H -0.514 -1.035 2.643", "H -1.956 -1.744 1.452", "H 0.042 0.702 -2.745", "H -0.087 2.301 -3.055", "H 2.274 2.504 -0.438", "H 0.970 1.798 -1.919"], "saddle 7": ["O -1.452 0.819 -1.673", "P -0.901 1.484 -0.378", "O 0.405 2.189 -0.507", "O -1.984 2.553 0.018", "O -0.856 0.345 0.683", "Si -0.277 0.048 2.236", "F 1.224 0.511 2.655", "F -1.133 -0.797 3.328", "F -0.914 1.482 2.805", "F 2.563 1.078 -0.602", "O 0.348 -1.487 1.576", "O -0.290 -1.390 -2.432", "O 1.597 -1.450 -0.491", "H 1.677 1.555 -0.563", "H -2.897 2.227 0.112", "H 2.048 -0.575 -0.553", "H 0.764 -2.094 2.208", "H 0.982 -1.475 0.544", "H 0.054 -1.361 -3.341", "H -1.006 -0.037 -1.984", "H -0.889 -2.155 -2.405", "H 0.939 -1.471 -1.237"]}, "notes_on_the_results": {"doubts": ["For saddle 5: a further imaginary mode of 114i cm⁻¹ remained, though it was pushed along that mode and relaxed again."]}, "run_times": ["search by a learned potential (OrbMol-v2) plus a model of solvation, 4 runs (11 to 22 atoms): 78 to 1,021 s each on 16 vCPUs (AMD EPYC, Intel Xeon).", "convergence of saddles, with the descents to their ends, by B3LYP-D4 in C-PCM water, in PySCF, 10 runs (22 atoms): 450 to 788 s each on 8 vCPUs (AMD EPYC, Intel Xeon).", "relaxation of the lowest candidates by B3LYP-D4 in C-PCM water, in PySCF, 9 runs (22 atoms): 124 to 452 s each on 8 vCPUs (AMD EPYC, Intel Xeon).", "vibrations by B3LYP-D4 in C-PCM water, in PySCF, 17 runs (11 to 22 atoms): 85 to 1,082 s each on 16 vCPUs (AMD EPYC, Intel Xeon).", "def2-TZVPD single points in PySCF, in four functionals in SMD water, and in ωB97M-V also in C-PCM and a vacuum, 23 runs (2 to 22 atoms): 11 to 1,201 s each on 4 vCPUs (AMD EPYC, Intel Xeon).", "relaxation of the lowest candidates by B3LYP-D4 in C-PCM water, in PySCF, 9 runs (2 to 11 atoms): 12 to 437 s each on 4 vCPUs (AMD EPYC, Intel Xeon).", "vibrations by B3LYP-D4 in C-PCM water, in PySCF, 5 runs (2 to 11 atoms): 7 to 113 s each on 4 vCPUs (AMD EPYC, Intel Xeon).", "search by a learned potential (OrbMol-v2) plus a model of solvation, 3 runs (2 to 8 atoms): 11 to 161 s each on 4 vCPUs (AMD EPYC, Intel Xeon)."]}